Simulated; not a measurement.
{"formula": "NbRh3", "space_group": "P6_3/mmc", "property": "electric field gradients and quadrupole couplings", "method": {"name": "r²SCAN", "program": "dft", "known_error": "In our tests on 74 crystals, 83 quadrupole couplings of various elements lay typically 10% from the measured ones, and within 25% four times in five, though small ones can be far off."}, "notes": ["The gradients are for atoms at rest. Vzz is the tensor's principal value of largest size. A coupling is the size of eQVzz/h, for the isotope's tabulated quadrupole moment Q (Stone, IAEA, INDC(NDS)-0833, 2021)."], "caution": "Some of these results are doubtful; see the notes after them.", "values": {"sites": {"Nb": {"Vzz_1e21_V_per_m2": -2.29, "asymmetry": 0.0, "Vzz_axis": "along c", "isotope": "93Nb", "quadrupole_coupling_size_MHz": 17.7, "highest_NQR_line_MHz": 2.96}, "Rh": {"Vzz_1e21_V_per_m2": 3.87, "asymmetry": 0.73}}}, "structure": {"cell": {"a": 5.502, "c": 4.409}, "sites": [["Nb", "2c", "1/3", "2/3", 0.25], ["Rh", "6h", 0.8357, 0.6714, 0.25]], "relaxed_in": "r²SCAN", "starting_structure": "a calculated one from the Materials Project"}, "ground_state": {"method": "r²SCAN", "program": "dft", "energy_above_hull_meV_per_atom": 15, "magnetic_order": "none"}, "notes_on_the_results": {"notes": ["By Löwdin's projections, Nb's d orbitals hold 4.15 electrons, and dxy + dx²−y² − (dxz + dyz)/2 − dz² is −0.06, with z along the axis of Vzz. These counts move charge from anions to cations, so they compare only between sites with like neighbours, and to about 0.03 electron. A positive imbalance makes Vzz more positive, but uneven p orbitals, which aren't counted, often outweigh it.", "At Rh, a coarser mesh of k-points may change the gradient by up to a quarter, or by 0.04 × 10²¹ V/m² where it is small.", "The remaining notes are on the crystal's structure and ground state.", "The crystal lies 15 meV per atom above another structure of this formula, one from the Materials Project in space group P6_3/mmc too but with its atoms arranged differently."]}, "run_times": {"this_property": ["r²SCAN single point with electric field gradients (8 atoms, 4,275 k-points): 15 s on 16 vCPUs (Intel Xeon).", "r²SCAN single point with electric field gradients (8 atoms, 2,160 k-points): 49 s on 4 vCPUs (Intel Xeon).", "r²SCAN single point (8 atoms, 891 k-points): 26 s on 4 vCPUs (Intel Xeon).", "Together these used 9.0 vCPU-minutes."]}}